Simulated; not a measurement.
{"material": "amorphous Ta₆₃Ti₃₇ oxide", "nominal_atomic_percent": {"O": 69.83, "Ta": 19.0, "Ti": 11.16}, "how_its_cells_were_made": "The learned potential PET-MAD-S 1.6 cooled 6 melts of about 98 atoms (starting temperature 3900 to 4400 K) at 86 to 96 K/ps, with its pressure corrected to DFT's, to 45% of their starting temperature, and then to 300 K in a few ps. VASP, in r²SCAN+rVV10 without spin, then relaxed each glass's atoms and volume at 0 K. Springs kept the hot anions from pairing. So fast a quench leaves more disorder than a real glass has, and the composition may really crystallise or unmix.", "cells": 6, "density": {"method": "The volume that VASP's r²SCAN+rVV10 gave after the learned potential's quench.", "known_error": "It was 4% from the measured density (root mean square) in 45 oxide glasses and dense films.", "g_per_cm3": 6.44}, "thermal_conductivity": {"method": "Calculated by the harmonic theory of Allen and Feldman, in r²SCAN+rVV10 without spin, by our plane-wave PAW DFT code. That relaxed each cell's atoms again at its volume, to 0.003 eV/Å, and found its force constants by perturbation theory, at 500 eV and Γ. They were interpolated to 4×4×4 wavevectors, with the long-ranged forces of the Born charges. A mode's diffusivity sums its couplings to the others by the heat flux, and we gave that sum's delta function a Gaussian's standard deviation of 1.1 to 1.2 meV, which is four spacings of the lower half of the modes. The modes have Bose–Einstein statistics, and the structure is frozen at every temperature. Anharmonicity, the long free paths of sound waves, any electrons' heat and a film's interfaces are left out.", "known_error": "It usually reads low, and it failed its check on films. For about 55 bulk oxide glasses at room temperature, it gave a median 0.8 of the measured value, and 0.65 to 1.1 for eight in ten. About a quarter of those were measured as diffusivities, which we multiplied by our own heat capacities. For 19 oxide and nitride films the median was 0.8 too, but that range was 0.5 to 1.6, and it predicted the changes between one laboratory's films no better than assuming none. In–Zn and In–Ga–Zn oxides read 0.45 to 0.75, and no oxide of Hf or Zr could be checked. Other temperatures are nearly unchecked, and the cold values can be much lower still, as Si₃N₄'s was at 100 K.", "numerical_tests": "In tests on three to fourteen oxide cells each, other k-points, a higher cutoff or HSE06 moved the value at 300 K by under 2%. Twice the atoms moved Al₂O₃'s by 2%, and SiO₂'s by −1 ± 8%. VASP's force constants, with our own sum, agreed within 3% in two cells.", "cautions": ["Some of these results are doubtful; see the notes after them."], "at_300_k_w_per_m_k": 0.748, "its_standard_error_over_the_cells": 0.03, "by_cell_at_300_k_w_per_m_k": {"1": 0.764, "2": 0.707, "3": 0.856, "4": 0.757, "5": 0.664, "6": 0.738}, "thermal_diffusivity_at_300_k_mm2_per_s": 0.323, "by_temperature_w_per_m_k": {"100 K": 0.375, "150 K": 0.514, "200 K": 0.616, "250 K": 0.692, "300 K": 0.748, "400 K": 0.822, "500 K": 0.865, "600 K": 0.892}, "notes_on_the_results": {"cautions": ["In cell 4, some interpolated modes away from Γ are imaginary, and are left out.", "In cell 4, halving or doubling the Gaussian changes the value at 100 K by 17%."]}}, "minimum_thermal_conductivity": {"method": "Cahill and Pohl's formula, for comparison, with the speeds of sound from Voigt's averages of VASP's r²SCAN+rVV10 elastic constants. For those a learned potential proposed how the ions follow a strain.", "known_error": "For about 75 oxides and nitrides, the value at 300 K was a median 1.0 times the measured one, and 0.7 to 1.6 for eight in ten. Such cells' Young's moduli average about a fifth under the measured ones, so the speeds are probably a tenth low.", "longitudinal_and_transverse_speeds_km_per_s": [4.4, 2.4], "at_300_k_w_per_m_k": 0.84, "at_high_temperature_w_per_m_k": 0.92}, "thermodynamics": {"method": "Our harmonic sums over the same r²SCAN+rVV10 modes of our DFT code, at constant volume.", "known_error": "They weren't checked against measurements. They leave out anharmonicity, expansion, the glass transition and the configurational entropy.", "heat_capacity_j_per_g_k": {"100 K": 0.148, "150 K": 0.223, "200 K": 0.281, "250 K": 0.326, "300 K": 0.36, "400 K": 0.404, "500 K": 0.43, "600 K": 0.446}, "vibrational_entropy_at_300_k_j_per_k_and_mole_of_atoms": 19.4, "zero_point_energy_mev_per_atom": 72.8}, "vibrations": {"method": "Our sums over the same harmonic r²SCAN+rVV10 modes and Allen–Feldman diffusivities of our DFT code, with the cells pooled. A participation ratio is 1 where all atoms share a mode's energy equally.", "known_error": "They weren't checked against measurements. In four cells of various glasses, VASP's wavenumbers agreed within about 5 cm⁻¹ (root mean square). So small a cell describes the lowest band poorly, and overstates a localised mode's participation ratio.", "columns": ["per cent of the modes", "their mean diffusivity in mm²/s", "per cent of the conductivity at 300 K", "their mean participation ratio at Γ", "per cent of the infrared intensity at Γ, by the Born charges of every cell"], "by_wavenumber_per_cm": {"0 to 100": [9.7, 0.545, 22.1, 0.23, 0.6], "100 to 200": [16.5, 0.351, 23.4, 0.37, 4.0], "200 to 300": [16.9, 0.316, 20.0, 0.41, 12.7], "300 to 400": [13.8, 0.276, 12.9, 0.38, 13.9], "400 to 500": [12.8, 0.22, 8.3, 0.31, 14.1], "500 to 600": [9.2, 0.219, 4.9, 0.24, 17.5], "600 to 700": [8.8, 0.229, 4.1, 0.23, 24.4], "700 to 800": [3.9, 0.223, 1.4, 0.2, 6.4], "800 to 900": [4.0, 0.384, 1.9, 0.23, 3.9], "900 to 1000": [4.0, 0.259, 1.0, 0.15, 2.5], "1000 to 1100": [0.4, 0.058, 0.0, 0.07, 0.1]}}, "dielectric_response": {"method": "Perturbation theory in r²SCAN+rVV10 by our DFT code, on a shifted 2×2×2 mesh, with the ions' part from the harmonic modes at Γ. One soft mode can dominate that part in a cell, so these are medians over every cell.", "known_error": "These weren't themselves checked against measurements. In 356 oxide cells both constants were a median 2% above those of a method in VASP, whose static constant erred by about 25% against measured oxides. That one was 1.6 to 1.8 times too high for five of nine films with much La or Zr, and only 0.4 to 0.6 of the four highest measured constants, those of Nb₂O₅, SrTa₂O₆, LaLuO₃ and a bismuth borate.", "electronic_dielectric_constant": 4.59, "static_dielectric_constant": 21.5, "mean_born_charges_e": {"O": -2.58, "Ta": 6.4, "Ti": 5.19}}, "run_times": ["r²SCAN+rVV10 relaxation, perturbation theory with a field and Allen–Feldman sums in our DFT code, 6 runs (96 to 103 atoms): 448 to 750 s each on 16 vCPUs (AMD EPYC)."]}